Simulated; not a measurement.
{"title": "Mg(C₅H₅)₂(g) → MgC₅H₅* + C₅H₅*, at two bonded surface atoms (bare Al and bare As) on AlAs(110)", "sort": "dissociative adsorption", "process": "epitaxy on AlAs from the vapour, or its doping, pretreatment or contamination", "equation": "Mg(C₅H₅)₂(g) → MgC₅H₅* + C₅H₅*", "surface": "AlAs(110): unreconstructed, and the face of cleavage rather than the usual one of growth. It is clean. The site is two bonded surface atoms (Al and As), which are bare. In the equation, * marks a group on the surface.", "molecules": ["magnesocene"], "series": [{"series": "dissociative adsorption, as the reaction changes (crystal: AlAs; face: (110); cover of the other sites: none; at two bonded surface atoms (bare Al and bare As))", "what_changes": "the reaction", "here": "Mg(C₅H₅)₂(g) → MgC₅H₅* + C₅H₅*"}, {"series": "dissociative adsorption, as the crystal changes (reaction: Mg(C₅H₅)₂(g) → MgC₅H₅* + C₅H₅*; face: (110); cover of the other sites: none; site: two bonded surface atoms)", "what_changes": "the crystal", "here": "AlAs, at two bonded surface atoms (bare Al and bare As)"}, {"series": "dissociative adsorption, as the site changes (reaction: Mg(C₅H₅)₂(g) → MgC₅H₅* + C₅H₅*; crystal: AlAs; face: (110); cover of the other sites: none)", "what_changes": "the site", "here": "at two bonded surface atoms (bare Al and bare As)"}], "method": {"slab": "The slab has 5 atomic layers, and was built at the bulk's r²SCAN+rVV10 lattice constants. Its lowest layer is held, as is the underside's ending of H. The top's reconstruction and cover were chosen, and weren't tested against others. For this record DFT relaxed all but the 24 held atoms of the slab's 72 (Al₃₀As₃₀H₁₂), in a periodic cell of 12.02 by 11.33 Å at 90° (1.36 nm²) that is 27.5 Å high.", "dft": "Plane-wave PAW DFT in our DFT code, with a cutoff of 510 eV (around which the plane waves fade out), a 2×2 mesh of k-points shifted from Γ by 0.5 and 0.5 of a step, Gaussian smearing of 0.02 eV and a dipole correction. Each gas is one molecule in a box, at the same cutoff. Structures were converged on r²SCAN+rVV10's own forces, to 0.03 eV/Å unless a doubt says otherwise, by our optimiser, in which a learned potential only chooses the next point. Each energy is then a single point with a search for lower electronic states, magnetic ones included. The values in HSE06-D3(BJ), rev-vdW-DF2, RPBE and ωB97M-V are such single points on r²SCAN+rVV10's structures, and not those methods' own minima or saddles. RPBE has no dispersion term, so can put a state that dispersion binds, as it does a large adsorbed molecule, far too high.", "search": "Paths were searched with the potential PET-MAD (PET-MAD-S 1.6, learned from r²SCAN without spin), with D3(BJ) added. From 2 choices of reacting atoms it relaxed 127 poses with the bonds half made, tried to climb from 23 of them to saddles, and drove the bonds from 26 other starts, and found 11 paths, repeats included. The choices were of these sorts: MgC₅H₅ goes to the Al atom and C₅H₅ to the As atom; MgC₅H₅ goes to the As atom and C₅H₅ to the Al atom. 2 of the lowest paths were then tried in DFT. Each saddle has a negative curvature in DFT, and was followed down on both sides. A lower path, or another reaction altogether, may exist. Any barrier between the gas and the path's start wasn't searched for in DFT.", "zero_point_terms": "They are harmonic, from the vibrations of 17 atoms at and around the reacting bonds, with all the others held. Each is for r²SCAN+rVV10's own states, and needn't suit a method whose value is between others. None is given for a value whose free molecule isn't wholly among those atoms.", "warnings": "The optimiser's points go through the program's interface for dynamics, which can warn of a trajectory's energy whenever the search jumps to an unrelated structure. A real change of electronic state at a given structure shows against its single point, and is then listed as a doubt."}, "known_errors": ["This sort of step missed our check against measurements. Against 3 measured activation energies of hydrides' and HCl's sticking on Si(001) and Ge(001), with zero-point terms added and the lowest of our mechanisms for each, r²SCAN+rVV10 was off by 0.33 eV on average (98% of their mean size), and too low in each. On the same structures the error was 0.26 eV (77%) in HSE06-D3(BJ), 0.21 eV (62%) in rev-vdW-DF2, 0.19 eV (57%) in RPBE. An apparent activation energy of sticking is only a rough measure of the saddle's energy from the gas.", "In 94 random steps of this kind, a second search with two to four times the tries found a path more than 0.1 eV lower, or one with no barrier, in 6, where barriers averaged 1.0 eV. Six slower ones hadn't ended, and neither search can find a mechanism that wasn't among its routes.", "On our structures, mostly of non-metals, VASP's single points repeated 133 of r²SCAN+rVV10's barriers to 0.008 eV on average (1% of their mean size), and 159 reaction energies to 0.012 eV (1%). A finer k-mesh moved such values by under 0.01 eV on average (under 1%), and by 0.17 eV at most.", "Energies are electronic ones, extrapolated to no smearing, with no zero-point, thermal or entropy terms and no spin–orbit coupling. They hold for this slab and coverage, and the slab's size wasn't varied for this case."], "reacting_bonds": {"site_and_mechanism": "MgC₅H₅ goes to the As atom and C₅H₅ to the Al atom", "bonds_to_form": ["Mg73–As4", "C74–Al8"], "bonds_to_break": ["Mg73–C74", "Mg73–C75", "Mg73–C76", "Mg73–C77", "Mg73–C78"]}, "outcome": "Two saddles were found on the path. After that the atoms had to be dragged into the product's bonding, and fell out of it when they were let go, so the path's end is no minimum.", "values": [{"quantity": "barrier, for a part of the step", "definition": "The energy of saddle 2 less that of intermediate 1. It's the path's largest rise from a minimum to a later saddle.", "eV": {"r²SCAN+rVV10": 0.12, "HSE06-D3(BJ)": 0.07, "rev-vdW-DF2": 0.12, "RPBE": 0.23, "ωB97M-V": 0.12}, "agreement": "The slab's 4 methods with dispersion span 0.05 eV, or 42% of r²SCAN+rVV10's value.", "zero_point_term_to_add_eV": {"r²SCAN+rVV10": -0.02}}, {"quantity": "saddle's energy from the gas, for a part of the step", "definition": "The energy of saddle 1 less that of the reactants apart. It's negative where the saddle lies below the gas's level. In RPBE, another of the path's saddles or minima gives a larger value, which is the one given.", "eV": {"r²SCAN+rVV10": -0.95, "HSE06-D3(BJ)": -1.16, "rev-vdW-DF2": -0.81, "RPBE": 0.32, "ωB97M-V": -1.06}, "agreement": "The slab's 4 methods with dispersion agree on the sign, and span 0.35 eV, or 37% of r²SCAN+rVV10's value. RPBE, without dispersion, has the opposite sign to r²SCAN+rVV10."}, {"quantity": "adsorption energy", "definition": "The energy of intermediate 1 less that of the reactants apart. It's negative where the gas binds, before it reacts. In that state a ligand has slipped on its centre (Mg73–C85, Mg73–C86 and Mg73–C87 parted). Only places near the reacting sites were searched.", "eV": {"r²SCAN+rVV10": -1.18, "HSE06-D3(BJ)": -1.47, "rev-vdW-DF2": -1.07, "RPBE": 0.09, "ωB97M-V": -1.27}, "agreement": "The slab's 4 methods with dispersion agree on the sign, and span 0.40 eV, or 34% of r²SCAN+rVV10's value. RPBE, without dispersion, has the opposite sign to r²SCAN+rVV10."}, {"quantity": "reaction energy to the lowest product found", "definition": "The same equation's energy, to the lowest product of a separate search over sites and conformers, which a learned potential proposed and DFT relaxed. No path to that product was calculated. This case's series take this value. Its route or site, before it relaxed: MgC₅H₅ goes to the As atom and C₅H₅ to the Al atom. In it As4 is bonded to Al7, Al16, Al8 and Mg73; Al8 is bonded to C74, As5, As4 and As20; Mg73 is bonded to C88, C84, C87, C86, C85, As4, As6 and As13; C74 is bonded to H79, C75, C78 and Al8; C75 is bonded to H80, C76 and C74; C76 is bonded to H81, C75 and C77; C77 is bonded to H82, C78 and C76; C78 is bonded to H83, C77 and C74. It's also held by Al1–C86.", "eV": {"r²SCAN+rVV10": -1.14, "HSE06-D3(BJ)": -1.58, "rev-vdW-DF2": -0.97, "RPBE": 0.38, "ωB97M-V": -1.24}, "agreement": "The slab's 4 methods with dispersion agree on the sign, and span 0.61 eV, or 54% of r²SCAN+rVV10's value. RPBE, without dispersion, has the opposite sign to r²SCAN+rVV10."}], "notes": ["Where two minima follow each other on the path, the saddle between them wasn't located. They can differ in conformation or in bonding.", "No rate is given, since the barrier or the vibrations that were calculated don't support one."], "states": {"about": "All of these are r²SCAN+rVV10's, unless a key names another method. An atom's number is its place in the cell, and a bonded neighbour is any atom within about 1.3 times the sum of the covalent radii, which at a saddle can be a mere contact. Energies count from the surface before the step, with any arriving gas far away. An imaginary wavenumber is from DFT's curvature along a direction that the optimiser's model gave, so its size is a lower limit. A slab's gap and edges are those of the whole thin slab at its k-points, surface states and underside included, so they aren't the material's own. Those points omit Γ, so they can overstate even the slab's gap, and serve only to compare states. Where a molecule has no bound empty level, its LUMO is a state of its box. The dipole is the whole cell's, and is positive where its positive end is on top.", "in_order": [{"state": "the surface before the step", "is": "a minimum", "bonded_neighbours_Å": {"As4": "Al7 2.41, Al8 2.41, Al16 2.46", "Al8": "As5 2.41, As20 2.41, As4 2.41"}, "bader_charges_e": {"As4": -1.93, "Al8": 1.97}, "gap_eV": {"r²SCAN+rVV10": 1.86, "HSE06-D3(BJ)": 2.21}, "band_edges_from_the_vacuum_eV": {"r²SCAN+rVV10": {"highest_filled": -5.81, "lowest_empty": -3.95}, "HSE06-D3(BJ)": {"highest_filled": -6.01, "lowest_empty": -3.8}}, "dipole_e_Å": 0.06}, {"state": "the arriving gas", "is": "a molecule of MgC₁₀H₁₀", "lengths_Å": {"Mg73–C74": 2.32, "Mg73–C75": 2.32, "Mg73–C76": 2.32, "Mg73–C77": 2.32, "Mg73–C78": 2.32}, "bonded_neighbours_Å": {"Mg73": "10 C at 2.32 to 2.32", "C74": "H79 1.08, C78 1.42, C75 1.42, Mg73 2.32", "C75": "H80 1.08, C76 1.42, C74 1.42, Mg73 2.32", "C76": "H81 1.08, C75 1.42, C77 1.42, Mg73 2.32", "C77": "H82 1.08, C78 1.42, C76 1.42, Mg73 2.32", "C78": "H83 1.08, C74 1.42, C77 1.42, Mg73 2.32"}, "bader_charges_e": {"Mg73": 1.71, "C74": -0.2, "C75": -0.2, "C76": -0.2, "C77": -0.2, "C78": -0.2}, "homo_lumo_gap_eV": {"r²SCAN+rVV10": 5.24, "HSE06-D3(BJ)": 5.37}}, {"state": "the path's start", "is": "a minimum", "energy_eV": -1.0, "lengths_Å": {"Mg73–As4": 4.36, "C74–Al8": 4.5, "Mg73–C74": 2.29, "Mg73–C75": 2.29, "Mg73–C76": 2.3, "Mg73–C77": 2.3, "Mg73–C78": 2.3}, "bonded_neighbours_Å": {"As4": "Al8 2.40, Al7 2.41, Al16 2.48", "Al8": "As20 2.39, As4 2.40, As5 2.41", "Mg73": "10 C at 2.29 to 2.40", "C74": "H79 1.08, C78 1.42, C75 1.42, Mg73 2.29", "C75": "H80 1.08, C76 1.42, C74 1.42, Mg73 2.29", "C76": "H81 1.08, C75 1.42, C77 1.42, Mg73 2.30", "C77": "H82 1.08, C78 1.42, C76 1.42, Mg73 2.30", "C78": "H83 1.08, C74 1.42, C77 1.42, Mg73 2.30"}, "bader_charges_e": {"As4": -1.96, "Al8": 1.98, "Mg73": 1.71, "C74": -0.2, "C75": -0.21, "C76": -0.21, "C77": -0.21, "C78": -0.2, "sum over the atoms from the gas": -0.02}, "gap_eV": {"r²SCAN+rVV10": 1.86, "HSE06-D3(BJ)": 2.22}, "dipole_e_Å": 0.76, "other_bonds_since_the_reactants": "Al2–C84 formed"}, {"state": "saddle 1", "is": "a saddle", "energy_eV": -0.95, "lengths_Å": {"Mg73–As4": 3.43, "C74–Al8": 4.03, "Mg73–C74": 2.32, "Mg73–C75": 2.31, "Mg73–C76": 2.32, "Mg73–C77": 2.32, "Mg73–C78": 2.32}, "angles_deg": {"C74–Mg73–As4": 84, "C75–Mg73–As4": 117, "C76–Mg73–As4": 140, "C77–Mg73–As4": 113, "C78–Mg73–As4": 82, "Mg73–C74–Al8": 84}, "imaginary_wavenumber_per_cm": 37, "bonded_neighbours_Å": {"As4": "Al8 2.41, Al7 2.41, Al16 2.50", "Al8": "As20 2.39, As4 2.41, As5 2.41", "Mg73": "10 C at 2.28 to 2.59", "C74": "H79 1.08, C78 1.42, C75 1.42, Mg73 2.32", "C75": "H80 1.08, C76 1.42, C74 1.42, Mg73 2.31", "C76": "H81 1.08, C75 1.42, C77 1.42, Mg73 2.32", "C77": "H82 1.08, C78 1.42, C76 1.42, Mg73 2.32", "C78": "H83 1.08, C74 1.42, C77 1.42, Mg73 2.32"}, "bader_charges_e": {"As4": -1.98, "Al8": 1.99, "Mg73": 1.72, "C74": -0.21, "C75": -0.21, "C76": -0.19, "C77": -0.2, "C78": -0.2, "sum over the atoms from the gas": -0.03}, "gap_eV": {"r²SCAN+rVV10": 1.85, "HSE06-D3(BJ)": 2.21}, "dipole_e_Å": 0.57, "other_bonds_since_the_reactants": "Al2–C84 formed"}, {"state": "intermediate 1", "is": "a minimum", "energy_eV": -1.18, "lengths_Å": {"Mg73–As4": 2.66, "C74–Al8": 3.89, "Mg73–C74": 2.35, "Mg73–C75": 2.32, "Mg73–C76": 2.3, "Mg73–C77": 2.31, "Mg73–C78": 2.35}, "bonded_neighbours_Å": {"As4": "Al8 2.41, Al7 2.42, Al16 2.50, Mg73 2.66", "Al8": "As20 2.38, As5 2.40, As4 2.41", "Mg73": "C88 2.27, C76 2.30, C77 2.31, C75 2.32, C78 2.35, C74 2.35, C84 2.64, As4 2.66", "C74": "H79 1.08, C78 1.42, C75 1.42, Mg73 2.35", "C75": "H80 1.08, C76 1.42, C74 1.42, Mg73 2.32", "C76": "H81 1.08, C75 1.42, C77 1.42, Mg73 2.30", "C77": "H82 1.08, C78 1.42, C76 1.42, Mg73 2.31", "C78": "H83 1.08, C74 1.42, C77 1.42, Mg73 2.35"}, "bader_charges_e": {"As4": -2.09, "Al8": 2.0, "Mg73": 1.68, "C74": -0.19, "C75": -0.21, "C76": -0.19, "C77": -0.21, "C78": -0.19, "sum over the atoms from the gas": 0.0}, "gap_eV": {"r²SCAN+rVV10": 1.85, "HSE06-D3(BJ)": 2.21}, "dipole_e_Å": 0.31, "other_bonds_since_the_reactants": "Al2–C84 formed, and Mg73–C85, Mg73–C86 and Mg73–C87 parted"}, {"state": "saddle 2", "is": "a saddle", "energy_eV": -1.05, "lengths_Å": {"Mg73–As4": 2.57, "C74–Al8": 2.8, "Mg73–C74": 2.59, "Mg73–C75": 2.4, "Mg73–C76": 2.25, "Mg73–C77": 2.34, "Mg73–C78": 2.57}, "angles_deg": {"C74–Mg73–As4": 89, "C75–Mg73–As4": 119, "C76–Mg73–As4": 143, "C77–Mg73–As4": 116, "C78–Mg73–As4": 88, "Mg73–C74–Al8": 76}, "imaginary_wavenumber_per_cm": 48, "bonded_neighbours_Å": {"As4": "Al7 2.41, Al8 2.42, Al16 2.45, Mg73 2.57", "Al8": "As20 2.41, As5 2.42, As4 2.42", "Mg73": "C76 2.25, C88 2.28, C77 2.34, C75 2.40, C78 2.57, C74 2.59, C84 2.65, As4 2.57", "C74": "H79 1.09, C78 1.42, C75 1.43, Mg73 2.59", "C75": "H80 1.08, C76 1.41, C74 1.43, Mg73 2.40", "C76": "H81 1.08, C75 1.41, C77 1.43, Mg73 2.25", "C77": "H82 1.08, C78 1.41, C76 1.43, Mg73 2.34", "C78": "H83 1.08, C77 1.41, C74 1.42, Mg73 2.57"}, "bader_charges_e": {"As4": -2.12, "Al8": 2.01, "Mg73": 1.68, "C74": -0.25, "C75": -0.18, "C76": -0.24, "C77": -0.22, "C78": -0.11, "sum over the atoms from the gas": 0.01}, "gap_eV": {"r²SCAN+rVV10": 1.92, "HSE06-D3(BJ)": 2.28}, "dipole_e_Å": 0.59, "other_bonds_since_the_reactants": "Al2–C84 formed, and Mg73–C85, Mg73–C86 and Mg73–C87 parted"}, {"state": "intermediate 2", "is": "a minimum", "energy_eV": -1.32, "lengths_Å": {"Mg73–As4": 2.64, "C74–Al8": 2.18, "Mg73–C74": 3.2, "Mg73–C75": 2.51, "Mg73–C76": 2.31, "Mg73–C77": 2.96, "Mg73–C78": 3.44}, "bonded_neighbours_Å": {"As4": "Al7 2.41, Al16 2.46, Al8 2.47, Mg73 2.64", "Al8": "C74 2.18, As20 2.43, As5 2.46, As4 2.47", "Mg73": "C76 2.31, C84 2.32, C88 2.35, C85 2.43, C87 2.50, C75 2.51, C86 2.54, As4 2.64", "C74": "H79 1.09, C78 1.44, C75 1.44, Al8 2.18", "C75": "H80 1.08, C76 1.40, C74 1.44, Mg73 2.51", "C76": "H81 1.09, C75 1.40, C77 1.43, Mg73 2.31", "C77": "H82 1.08, C78 1.38, C76 1.43", "C78": "H83 1.08, C77 1.38, C74 1.44"}, "bader_charges_e": {"As4": -2.1, "Al8": 2.12, "Mg73": 1.68, "C74": -0.49, "C75": -0.18, "C76": -0.28, "C77": -0.07, "C78": -0.06, "sum over the atoms from the gas": -0.04}, "gap_eV": {"r²SCAN+rVV10": 1.91, "HSE06-D3(BJ)": 2.27}, "dipole_e_Å": 0.86, "other_bonds_since_the_reactants": "Al2–C84 formed"}, {"state": "the path's end", "is": "no minimum, but the point to which the atoms were dragged", "energy_eV": -1.03, "lengths_Å": {"Mg73–As4": 2.61, "C74–Al8": 2.12, "Mg73–C74": 3.55, "Mg73–C75": 2.92, "Mg73–C76": 2.77, "Mg73–C77": 3.38, "Mg73–C78": 3.8}, "other_bonds_since_the_reactants": "Al2–C84, Al2–H89 and As5–Mg73 formed"}]}, "structures": {"about": "Positions in Å of the reacting groups and the atoms that hold them, with the vacuum along +z. The slab is periodic in its plane, so two bonded atoms may be printed a cell apart. The minima and saddles are r²SCAN+rVV10's.", "the path's start": "Al2 3.96 -0.32 15.20; As4 2.01 4.11 15.47; As5 6.01 4.05 15.49; Al7 -0.02 5.22 14.81; Al8 4.03 5.23 14.80; Al16 2.03 2.78 13.37; As20 4.02 7.05 13.25; Mg73 3.63 2.20 19.04; C74 4.26 4.40 19.21; C75 5.10 3.63 20.06; C76 4.29 3.05 21.07; C77 2.95 3.45 20.84; C78 2.93 4.28 19.70; H79 4.58 4.97 18.35; H80 6.17 3.53 19.96; H81 4.64 2.42 21.88; H82 2.09 3.18 21.45; H83 2.06 4.75 19.26; C84 3.92 1.08 16.98; C85 4.58 0.28 17.99; C86 3.60 -0.20 18.87; C87 2.33 0.31 18.45; C88 2.52 1.11 17.33; H89 4.43 1.84 16.38; H90 5.64 0.08 18.04; H91 3.77 -0.88 19.69; H92 1.38 0.07 18.91; H93 1.76 1.65 16.78", "saddle 1": "Al2 3.95 -0.30 15.21; As4 2.03 4.14 15.46; As5 6.02 4.05 15.49; Al7 -0.02 5.24 14.82; Al8 4.05 5.26 14.79; Al16 2.04 2.78 13.37; As20 4.03 7.06 13.23; Mg73 3.23 2.85 18.41; C74 3.87 5.04 18.81; C75 4.66 4.19 19.63; C76 3.79 3.54 20.55; C77 2.47 3.98 20.29; C78 2.52 4.90 19.22; H79 4.24 5.69 18.04; H80 5.73 4.08 19.58; H81 4.09 2.83 21.31; H82 1.58 3.67 20.83; H83 1.67 5.43 18.79; C84 3.82 1.18 16.84; C85 4.46 0.68 18.03; C86 3.48 0.32 18.94; C87 2.20 0.62 18.37; C88 2.39 1.17 17.11; H89 4.32 1.89 16.17; H90 5.53 0.60 18.17; H91 3.65 -0.12 19.91; H92 1.25 0.40 18.83; H93 1.62 1.49 16.42", "saddle 2": "Al2 3.96 -0.24 15.32; As4 1.98 4.17 15.20; As5 6.03 4.01 15.45; Al7 -0.12 5.28 14.79; Al8 4.08 5.36 14.99; Al16 2.04 2.69 13.25; As20 4.03 7.07 13.30; Mg73 2.88 3.57 17.53; C74 3.90 5.95 17.73; C75 4.57 4.96 18.51; C76 3.65 4.45 19.45; C77 2.39 5.11 19.23; C78 2.56 6.03 18.19; H79 4.39 6.68 17.09; H80 5.61 4.69 18.43; H81 3.86 3.72 20.22; H82 1.49 4.96 19.81; H83 1.81 6.70 17.80; C84 3.89 1.21 16.91; C85 4.56 0.64 18.05; C86 3.63 0.34 19.02; C87 2.35 0.76 18.56; C88 2.48 1.34 17.31; H89 4.43 1.93 16.27; H90 5.63 0.49 18.12; H91 3.83 -0.13 19.97; H92 1.41 0.59 19.08; H93 1.66 1.55 16.63"}, "run_times": ["relaxations with the learned potential PET-MAD and D3(BJ) (72 atoms): 16 s on 8 vCPUs (AMD EPYC).", "search for the step's paths with the learned potential PET-MAD and D3(BJ) (93 atoms): 6,562 s on 16 vCPUs (AMD EPYC).", "r²SCAN+rVV10 relaxation in our DFT code, with the learned potential PET-MAD choosing the steps, 6 runs (72 to 93 atoms): 48 to 581 s each on 16 vCPUs (AMD EPYC, Intel Xeon).", "r²SCAN+rVV10 single point in our DFT code, with a search for lower electronic states, 12 runs (72 to 93 atoms): 77 to 665 s each on 16 vCPUs (AMD EPYC, Intel Xeon).", "r²SCAN+rVV10 relaxation of a molecule in our DFT code, with the learned potential PET-MAD choosing the steps (21 atoms): 46 s on 8 vCPUs (AMD EPYC).", "r²SCAN+rVV10 single point of a molecule in our DFT code, with a search for lower electronic states (21 atoms): 45 s on 8 vCPUs (AMD EPYC).", "r²SCAN+rVV10 search for saddles and their ends in our DFT code, with the learned potential PET-MAD choosing the steps, 3 runs (93 atoms): 757 to 2,098 s each on 16 vCPUs (AMD EPYC).", "rev-vdW-DF2 single point of a molecule in our DFT code, with a search for lower electronic states (21 atoms): 21 s on 8 vCPUs (AMD EPYC).", "RPBE single point of a molecule in our DFT code, with a search for lower electronic states (21 atoms): 12 s on 8 vCPUs (AMD EPYC).", "HSE06-D3(BJ) single point of a molecule in our DFT code, with a search for lower electronic states (21 atoms): 11 s on one H200.", "ωB97M-V single point of a molecule in our DFT code, with a search for lower electronic states (21 atoms): 17 s on one H200.", "rev-vdW-DF2 single point in our DFT code, with a search for lower electronic states, 2 runs (72 to 93 atoms): 54 to 70 s each on 16 vCPUs (AMD EPYC).", "RPBE single point in our DFT code, with a search for lower electronic states, 2 runs (72 to 93 atoms): 41 to 157 s each on 16 vCPUs (AMD EPYC, Intel Xeon).", "HSE06-D3(BJ) single point in our DFT code, with a search for lower electronic states (72 atoms): 22 s on one H200.", "ωB97M-V single point in our DFT code, with a search for lower electronic states (72 atoms): 50 s on one H200.", "rev-vdW-DF2 single points on 5 structures in our DFT code, with a search for lower electronic states (93 atoms): 428 s on 16 vCPUs (AMD EPYC).", "RPBE single points on 5 structures in our DFT code, with a search for lower electronic states (93 atoms): 411 s on 16 vCPUs (AMD EPYC).", "HSE06-D3(BJ) single points on 5 structures in our DFT code, with a search for lower electronic states (93 atoms): 98 s on one H200.", "ωB97M-V single points on 5 structures in our DFT code, with a search for lower electronic states (93 atoms): 296 s on one H200.", "r²SCAN+rVV10 force constants by finite differences in our DFT code (21 atoms): 207 s on 8 vCPUs (AMD EPYC).", "r²SCAN+rVV10 force constants by finite differences in our DFT code, 6 runs (72 to 93 atoms): 349 to 1,733 s each on 16 vCPUs (AMD EPYC).", "search for the lowest product with the learned potential PET-MAD and D3(BJ) (93 atoms): 402 s on 16 vCPUs (AMD EPYC).", "HSE06-D3(BJ) single point in our DFT code, with a search for lower electronic states (93 atoms): 560 s on 16 vCPUs (AMD EPYC).", "ωB97M-V single point in our DFT code, with a search for lower electronic states (93 atoms): 2,129 s on 16 vCPUs (AMD EPYC)."]}